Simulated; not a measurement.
{"film": "amorphous In–Ga–Zn oxide (In:Ga:Zn = 2:1:2)", "defect": "an oxygen vacancy", "method": "Plane-wave PAW DFT in VASP 6.6.1, with the potentials In_d, Ga_d_GW, Zn, O and H, at 450 eV, in a periodic amorphous cell of about 72 metal atoms, made self-consistent at the one k-point (¼, ¼, ¼). Each run begins with a rough one in PBEsol, which in a charged cell gives a BRMIX warning, as it starts from neutral atoms. Every run is a single point at a structure that r²SCAN relaxed in our DFT code, in a cell that a learned potential had quenched. A defect's structure is a minimum from a search about one site. It needn't be the lowest there, nor its charge the stable one. The cell has one defect for about 100 O, and a uniform background cancels any charge. Its O are matched to the perfect film's by the least movement, which also names any vacant site, and a distance from the defect is from the nearest of that site and its H. r²SCAN and LAK are meta-GGAs, and HSE06 is a screened hybrid. A hyperfine coupling, as ESR or ENDOR sees it, is between the cell's one unpaired electron and a nucleus, with the atoms at rest, scalar relativity and no spin–orbit coupling. It has an isotropic (Fermi contact) part and a dipolar one, and its principal values include both. The core's polarisation is included for O, and left out for the metals. The nuclear g-factors are 5.586 for ¹H, −0.758 for ¹⁷O, 1.231 for ¹¹⁵In, 1.344 for ⁶⁹Ga and 0.350 for ⁶⁷Zn, from PySCF's table. An atom's spin is that within its own sphere, so the atoms' spins add up to less than one, and H's small sphere holds only about 37% of a neutral H atom's. The spread is the share of the atoms over which the spin lies, by the participation ratio of their spins' sizes. The pattern's standard deviation is that in field of all the ESR lines together, resolved splittings included, from the couplings of all the cell's In, Ga and H, taken as those isotopes, over all directions, at a g of 2 and in a much greater field. It isn't one line's width, and where one nucleus gives most of it, ESR may see separate lines. In, Ga and Zn count as bonded to O within 2.65, 2.35 and 2.5 Å, and to H within 2.45, 2.2 and 2.25, and H to O within 1.3.", "film's_making": "The film is modelled by 7 cubic, periodic and stoichiometric cells of 161 atoms, with no surface and no hydrogen of their own. A learned potential cooled each from a melt, at 10 K/ps from 1,900 to 700 K, at no pressure. 1 more of this film's cells was dropped for beginning to crystallise. r²SCAN relaxed the cells to zero pressure, though a cube keeps a shear stress of about 1 GPa, and aged them: it put a vacancy (neutral, and +2) or a proton at each O, or a hydride beside each metal atom, relaxed, undid that and relaxed again, and kept any form that was over 0.04 eV lower with no O–O or metal–metal bond. A wider search can still find lower ones. A sputtered or ALD film isn't made so, and its structure may differ.", "known_errors": "Such a form is almost never the stable one, and many sites have none. Of about 2,100, 99% lay over the mean of the two neighbouring charges in HSE06, and a neutral H atom by 1.7 to 3.2 eV. In eight small radicals in r²SCAN, each element's largest principal values were on average within 3% of those of PySCF with all electrons. In another, whose spin lies in a p orbital of O, r²SCAN's isotropic part there was 50% too large, and HSE06's 4%. At a Zn with spin in its d shell, the core's term that is left out can exceed the isotropic coupling. In six defects' cells in r²SCAN, four k-points moved the largest isotropic coupling by at most 3%, though in three the gap closed, so a larger cell, which wasn't tried, might not hold the electron so. LAK's and HSE06's values are at r²SCAN's structure, and would differ at their own. No second code has repeated a film.", "lab_check": "Against the largest principal values at ten nuclei, of interstitial Zn in ZnSe, H in CaF₂, muonium in MgO and the radicals ZnH, GaO and InO, HSE06's median miss was 5%, with eight within 30%, which passes our bars of 15% and three quarters. r²SCAN's was 5%, and LAK's 6%. But the only Ga and In among them, in GaO and InO, were 46 and 68% too small in HSE06, 30 and 44% in r²SCAN, and 10 and 12% in LAK. We found no measured coupling of a vacancy, or in a film.", "series": "Hyperfine couplings: oxygen vacancies in amorphous In–Ga–Zn oxide (In:Ga:Zn = 2:1:2)", "cell": {"name": "cell 6, site 78", "atoms_with_no_defect": "In28 Ga14 Zn28 O91", "side_Å": 12.82, "film's_density_g/cm³": 6.03}, "charge": "+1", "metals_about_the_vacant_site_in_the_perfect_film": "InZn3", "atoms_within_4_Å_of_the_defect_or_described_below,_by_their_numbers_in_this_cell,_xyz_in_Å": "the vacant site: 0.00 0.00 0.00; In 5: 0.51 -0.61 2.03; Zn 49: 1.12 -0.58 -1.86; Zn 47: 0.81 1.91 -1.00; Zn 68: -1.95 1.38 0.83; O 138: -0.13 1.03 -2.34; O 99: 2.44 0.83 -1.21; O 151: -1.19 0.81 2.48; O 157: 1.82 -2.07 -0.89; O 84: -1.67 2.78 -0.41; O 115: 2.15 1.74 1.83; O 121: -0.40 -2.56 2.10; O 82: 1.20 3.48 -0.15; Zn 63: 3.33 1.56 0.33; Zn 54: 3.24 -1.75 0.46; O 72: 2.29 -2.06 2.15; In 9: -1.92 2.39 -2.53; In 1: 1.15 -3.94 2.58; In 19: 2.72 -1.76 4.21; In 20: -2.77 -0.36 3.48", "about_this_form": ["In r²SCAN this form's highest filled level lies over the conduction edge or within 0.6 eV of it, so in a larger cell the band may take its electrons."], "electrons": "one more than O²⁻, OH⁻, H⁻ and H₂ need", "spin's_spread": {"r²SCAN": 0.043, "LAK": 0.039, "HSE06": 0.031}, "atom_with_the_most_spin_in_its_sphere": {"r²SCAN": "In 5", "LAK": "In 5", "HSE06": "In 5"}, "nuclei,_which_are_any_H_and_the_atoms_with_the_most_spin_or_contact_density": [{"nucleus": "¹¹⁵In of atom 5", "neighbours": "O at 2.14, 2.15, 2.27 and 2.30 Å; nearest metal Zn at 3.29 Å", "from_the_defect_Å": 2.18, "in_the_perfect_film": "O at 2.15, 2.16, 2.16, 2.24 and 2.27 Å; nearest metal Zn at 3.11 Å", "moved_from_there_Å": 0.05, "spin_in_s,_p_and_d": {"r²SCAN": "0.150 0.067 0.001", "LAK": "0.163 0.074 -0.003", "HSE06": "0.180 0.068 0.003"}, "isotropic_coupling_MHz": {"r²SCAN": 4689, "LAK": 4797, "HSE06": 5157}, "principal_values_MHz": {"r²SCAN": [4620, 4625, 4822], "LAK": [4720, 4726, 4945], "HSE06": [5081, 5087, 5303]}}, {"nucleus": "¹⁷O of atom 151", "neighbours_(and_how_many_O_each_metal_has)": "Zn at 1.90 Å (3 O), In at 2.21 Å (4 O), In at 2.27 Å (4 O), In at 2.37 Å (6 O)", "from_the_defect_Å": 2.87, "in_the_perfect_film": "Zn at 1.99 Å (4 O), In at 2.18 Å (4 O), In at 2.24 Å (5 O), In at 2.31 Å (6 O)", "moved_from_there_Å": 0.03, "spin_in_s,_p_and_d": {"r²SCAN": "0.010 0.054 0.000", "LAK": "0.010 0.062 0.000", "HSE06": "0.012 0.055 0.000"}, "isotropic_coupling_MHz": {"r²SCAN": -95, "LAK": -97, "HSE06": -104}, "principal_values_MHz": {"r²SCAN": [-84, -85, -115], "LAK": [-86, -86, -118], "HSE06": [-92, -93, -126]}}, {"nucleus": "¹⁷O of atom 115", "neighbours_(and_how_many_O_each_metal_has)": "Ga at 1.87 Å (5 O), Zn at 1.92 Å (4 O), Zn at 1.98 Å (5 O)", "from_the_defect_Å": 3.32, "in_the_perfect_film": "Ga at 1.91 Å (5 O), Zn at 1.93 Å (4 O), Zn at 1.97 Å (5 O)", "moved_from_there_Å": 0.1, "spin_in_s,_p_and_d": {"r²SCAN": "0.005 0.028 0.000", "LAK": "0.005 0.031 0.000", "HSE06": "0.005 0.025 0.000"}, "isotropic_coupling_MHz": {"r²SCAN": -44.9, "LAK": -47.5, "HSE06": -46.2}, "principal_values_MHz": {"r²SCAN": [-39.4, -39.5, -55.8], "LAK": [-41.6, -41.8, -59.0], "HSE06": [-40.9, -40.9, -56.8]}}, {"nucleus": "⁶⁷Zn of atom 47", "neighbours": "O at 1.83, 1.85 and 1.97 Å; nearest metal Zn at 2.66 Å", "from_the_defect_Å": 2.31, "in_the_perfect_film": "O at 1.91, 1.94, 1.96 and 2.02 Å; nearest metal Zn at 2.60 Å", "moved_from_there_Å": 0.37, "spin_in_s,_p_and_d": {"r²SCAN": "0.001 0.002 0.006", "LAK": "0.000 0.002 0.007", "HSE06": "0.001 0.003 0.005"}, "isotropic_coupling_MHz": {"r²SCAN": 2.8, "LAK": -0.1, "HSE06": 3.5}, "principal_values_MHz": {"r²SCAN": [0.9, 2.7, 4.7], "LAK": [-0.2, -2.1, 2.1], "HSE06": [1.8, 3.2, 5.6]}}, {"nucleus": "¹¹⁵In of atom 20", "neighbours": "O at 2.02, 2.06, 2.07 and 2.21 Å; nearest metal Zn at 3.22 Å", "from_the_defect_Å": 4.46, "in_the_perfect_film": "O at 2.03, 2.06, 2.07 and 2.18 Å; nearest metal Zn at 3.18 Å", "moved_from_there_Å": 0.05, "spin_in_s,_p_and_d": {"r²SCAN": "0.003 0.001 0.001", "LAK": "0.002 0.001 0.001", "HSE06": "0.003 0.001 0.001"}, "isotropic_coupling_MHz": {"r²SCAN": 84.2, "LAK": 66.4, "HSE06": 73.6}, "principal_values_MHz": {"r²SCAN": [81.9, 82.2, 88.5], "LAK": [64.1, 64.4, 70.8], "HSE06": [71.1, 71.3, 78.5]}}, {"nucleus": "¹¹⁵In of atom 1", "neighbours": "O at 2.13, 2.17, 2.18, 2.21, 2.21 and 2.24 Å; nearest metal Zn at 2.96 Å", "from_the_defect_Å": 4.85, "in_the_perfect_film": "O at 2.13, 2.16, 2.18, 2.21, 2.21 and 2.28 Å; nearest metal Zn at 3.04 Å", "moved_from_there_Å": 0.03, "spin_in_s,_p_and_d": {"r²SCAN": "0.004 0.000 0.000", "LAK": "0.004 0.000 0.000", "HSE06": "0.004 0.000 0.000"}, "isotropic_coupling_MHz": {"r²SCAN": 124, "LAK": 101, "HSE06": 116}, "principal_values_MHz": {"r²SCAN": [123, 124, 125], "LAK": [100, 101, 102], "HSE06": [115, 116, 117]}}, {"nucleus": "¹¹⁵In of atom 19", "neighbours": "O at 2.12, 2.16, 2.18, 2.19, 2.20 and 2.24 Å; nearest metal In at 3.14 Å", "from_the_defect_Å": 5.31, "in_the_perfect_film": "O at 2.14, 2.15, 2.19, 2.21, 2.21 and 2.21 Å; nearest metal In at 3.16 Å", "moved_from_there_Å": 0.04, "spin_in_s,_p_and_d": {"r²SCAN": "0.003 0.000 0.000", "LAK": "0.003 0.000 0.000", "HSE06": "0.004 0.000 0.000"}, "isotropic_coupling_MHz": {"r²SCAN": 105, "LAK": 83, "HSE06": 98}, "principal_values_MHz": {"r²SCAN": [105, 105, 106], "LAK": [83, 83, 84], "HSE06": [98, 98, 99]}}], "ESR_pattern's_standard_deviation_mT": {"whole": {"r²SCAN": 482.0, "LAK": 492.8, "HSE06": 529.7}, "without_the_nucleus_that_adds_most": {"r²SCAN": 26.4, "LAK": 20.5, "HSE06": 22.0}}, "run_times": ["r²SCAN single point with spin, and hyperfine couplings, in VASP (160 atoms): 1,331 s on 16 vCPUs (Intel Xeon).", "LAK single point with spin, and hyperfine couplings, in VASP (160 atoms): 1,512 s on 16 vCPUs (Intel Xeon).", "HSE06 single point with spin, and hyperfine couplings, in VASP (160 atoms): 3,038 s on 32 vCPUs (Intel Xeon)."]}